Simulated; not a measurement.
{"formula": "Ba3La2Ti2Nb2O15", "space_group": "P-3m1", "property": "band gap under pressure", "method": {"name": "r²SCAN, from cells of slightly less and more volume with the shape and atoms relaxed, at 0 K", "program": "dft", "known_error": "In our tests of r²SCAN on nine mostly stiff crystals without moments, the gap's dE/d ln V was on average 1.0 eV from the measured one and its dE/dP 7 meV per GPa, though a soft crystal's error per GPa can be many times that."}, "notes": ["The remaining notes are on the crystal's structure and ground state.", "The gap in r²SCAN is typically 20 to 30% too narrow, by our tests."], "caution": "Some of these results are doubtful; see the notes after them.", "structure": {"cell": {"a": 5.666, "c": 11.586}, "sites": [["Ba", "1a", 0, 0, 0], ["Ba", "2d", "1/3", "2/3", 0.4231], ["La", "2d", "1/3", "2/3", 0.7877], ["Ti", "2d", "1/3", "2/3", 0.0976], ["Nb", "2c", 0, 0, 0.3078], ["O", "3e", 0.5, 0, 0], ["O", "6i", 0.169, 0.831, 0.1927], ["O", "6i", 0.1706, 0.8294, 0.6197]], "relaxed_in": "r²SCAN", "starting_structure": "a calculated one from the Materials Project"}, "values": {"gap_slope_with_pressure_meV_per_GPa": 17.2, "gap_slope_with_log_volume_eV": -2.37, "least_direct_gap_slope_with_log_volume_eV": null, "hydrostatic_bulk_modulus_GPa": 138}, "ground_state": {"method": "r²SCAN", "program": "dft", "energy_above_hull_meV_per_atom": 28, "band_gap_eV": 2.95, "magnetic_order": "none"}, "notes_on_the_results": {"notes": ["With 2% less and more volume (steps of 0.02 in ln V), and the shape and atoms relaxed, the pressure changes by +2.90 and −2.62 GPa, which is a bulk modulus of 138 GPa. Each 1% of volume changes a by 0.26% and c by 0.49%.", "The r²SCAN gap changes by +46 meV when squeezed and by −49 meV when stretched, so dE/d ln V is −2.37 eV and dE/dP is 17.2 meV per GPa.", "The least direct gap changes by +46 meV when squeezed and by −56 meV when stretched. Those make no single slope. The squeezed side alone gives a dE/d ln V of −2.30 eV and the stretched side −2.81, and neither counts as a result.", "Its elastic constants didn't settle whether the structure is mechanically stable, and these results are for it with its symmetry kept."]}, "run_times": {"this_property": ["r²SCAN relaxation in a fixed cell, 5 runs (24 atoms, 196 k-points): from 17 s (2 steps) to 34 s (6 steps) on 16 vCPUs (AMD EPYC), summing to 2.1 min.", "r²SCAN single point with band energies, 3 runs (24 atoms, 36 k-points, bands at 43 k-points): 5 to 12 s each on 16 vCPUs (AMD EPYC), summing to 27 s.", "Together these used 40 vCPU-minutes."]}}